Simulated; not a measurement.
{"formula": "Cs2CrH4F10", "space_group": "P2_1/c", "property": "effective masses", "method": {"name": "r²SCAN+U without spin–orbit coupling or phonons, as the bare bands' conductivity masses, averaged over each edge's carriers at 300 K", "program": "The DFT code and BoltzTraP2 26.3.1"}, "notes": ["A carrier's mass is the harmonic mean over directions.", "The distance to the next band is the least at one k-point, among the states within 0.1 eV of the edge.", "A density-of-states mass is that of one band with both spins which would hold as many carriers.", "The moments are held in their order, which a real crystal may have lost at 300 K. Another order, even of nearly the same energy, can halve or double a heavy mass.", "Values are capped at 50 mₑ. A heavier mass is only rough, and the interpolation's noise can make it far too light.", "These masses can depend strongly on the U, and with the same U two codes differed by a quarter in one of our tests. Real carriers in such a crystal may hop as small polarons, which are left out.", "Coordinates of k are in the reciprocal axes of the conventional cell.", "The remaining notes are on the crystal's structure and ground state.", "In our tests on five chlorides and bromides, the gap in r²SCAN with a U was up to 1.5 eV too narrow. We have tested no fluoride, whose gap may be several eV too narrow.", "r²SCAN+U can choose the wrong magnetic order, or give one to a crystal that really has none."], "caution": "Some of these results are doubtful; see the notes after them.", "structure": {"cell": {"a": 7.648, "b": 6.957, "c": 10.368, "beta": 115.69}, "sites": [["Cs", "4e", 0.3632, 0.2193, 0.8347], ["Cr", "2a", 0, 0, 0], ["H", "4e", 0.1755, 0.6, 1.0022], ["H", "4e", 0.2221, 0.6996, 0.7661], ["F", "4e", 0.02, 0.7446, 0.4454], ["F", "4e", 0.047, 0.5876, 0.6834], ["F", "4e", 0.2564, 0.0314, 0.0605], ["F", "4e", 0.2779, 0.5072, 0.0378], ["F", "4e", 0.3436, 0.7335, 0.3195]], "relaxed_in": "r²SCAN+U (U = 1 eV on Cr)", "starting_structure": "a calculated one from the Materials Project"}, "values": {"electron_mass_mₑ": "over 50", "electron_masses_by_direction_mₑ": {"along b": "over 50", "at 11° from the normal to the bc plane": "over 50", "at 11° from c": "over 50"}, "electron_density_of_states_mass_mₑ": 24, "effective_density_of_conduction_states_at_300_K_per_cm3": 2.9e+21, "conduction_bottom_at": "zone-boundary point k = (0.5, 0.5, 0)", "distance_to_the_next_conduction_band_of_its_spin_eV": 0.0, "distance_to_the_conduction_bottom_of_the_other_spin_eV": 1.46, "hole_mass_mₑ": "over 50", "hole_masses_by_direction_mₑ": {"at 13° from c": 46, "along b": "over 50", "at 13° from the normal to the bc plane": "over 50"}, "hole_density_of_states_mass_mₑ": 17, "effective_density_of_valence_states_at_300_K_per_cm3": 1.8e+21, "valence_top_at": "Γ", "distance_to_the_next_valence_band_of_its_spin_eV": 0.0, "distance_to_the_valence_top_of_the_other_spin_eV": 1.54}, "ground_state": {"method": "r²SCAN+U", "program": "dft", "energy_above_hull_meV_per_atom": 0, "magnetic_order": "ferromagnetic", "kind_of_order_is_decided_in_this_method": false}, "notes_on_the_results": {"notes": ["The conduction band comes within 0.02 eV of its bottom at a point near k = (0, 0.28, 0) too.", "Electrons, whose edge lies at the zone-boundary point k = (0.5, 0.5, 0): 150 mₑ along b, 880 at 11° from the normal to the bc plane and 8300 at 11° from c, with a harmonic mean of 380. Their band comes within 0.02 eV of that edge at a point near k = (0, 0.28, 0), where the gap counts as direct. Their density-of-states mass, that of one band with both spins which would hold as many carriers as all their valleys do, is 23.6 mₑ. Two bands of one spin meet at the edge. The other spin's edge lies about 1.46 eV higher.", "The valence band comes within 0.02 eV of its top at a point near k = (0, 0.28, 0) too.", "Holes, whose edge lies at Γ: 46.3 mₑ at 13° from c, 110 along b and 140 at 13° from the normal to the bc plane, with a harmonic mean of 79. Their band comes within 0.02 eV of that edge at a point near k = (0, 0.28, 0), where the gap counts as direct. Their density-of-states mass, that of one band with both spins which would hold as many carriers as all their valleys do, is 17.2 mₑ. At the edge's own wavevector, the next band of its spin lies 0.05 eV lower. Among the states within 0.1 eV of the edge, that vertical distance falls to zero. The other spin's edge lies about 1.54 eV lower.", "HSE06 puts a band edge in another valley, so the masses may differ from these.", "The gap of these bands, 1.32 eV, is well under HSE06's, 3.33, but HSE06 can overstate the gaps of such compounds, so either may be the nearer.", "A check of the slopes at some points suggests that the interpolation makes the electrons about 10% too heavy.", "The remaining notes are on the crystal's structure and ground state.", "The magnetic order is undecided, since the lowest states are too close to rank with confidence."], "on_the_method": {"known_error": "We have no test on magnets or on bands as narrow as its electrons' and holes', whose masses depend strongly on the functional and the U, and whose real carriers often hop as small polarons."}}, "run_times": {"this_property": ["r²SCAN+U single point with band energies, 4 runs (34 atoms, 80 k-points, spin-polarised): from 39 s (bands at 35 k-points) to 2.2 min (bands at 320 k-points) on 16 vCPUs (AMD EPYC), summing to 5.4 min.", "BoltzTraP2, band interpolation and Boltzmann transport (34 atoms, 6 bands, 48 irreducible k-points): 2 s on 4 vCPUs (AMD EPYC).", "Together these used 86 vCPU-minutes."]}}